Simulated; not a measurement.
{"formula": "Sr4Pt", "space_group": "Pm-3m", "property": "relaxed structure and formation energy", "method": {"name": "r²SCAN", "program": "our DFT code", "known_error": "On alloys and other crystals with few anions or none in our tests, it missed measured formation enthalpies by 0.05 eV per atom and volumes by 1.5% on average. Its competing phases and elements may have used any of our builds. Put on one zero, their energies agreed within 0.13 meV per atom in nine of ten, but about one magnetic run in fifty ended in another state."}, "notes": ["A learned potential took the relaxation's first steps, and DFT finished it. No distortion of lower symmetry was looked for, except any that an order of spins or orbitals brings, so the crystal may be unstable against one.", "The values with spin–orbit coupling rest on a further run, with no atom moved. All the others leave it out. In our tests on six compounds, our DFT code and VASP differed by 0.01 eV per atom on average in the coupling's effect on the formation energy.", "The hull is built from a list of measured and predicted phases of these elements, in the same method. Most of those were relaxed by a learned potential and then loosely by DFT, which in a few left the potential's cell as it was.", "In our tests the cohesive energies of 22 transition metals missed by 0.4 eV per atom on average, and a compound carries its elements' errors in proportion.", "The states at the Fermi level are averaged over about 0.1 eV.", "A label such as Sr1 counts that element's sites, in the structure's order.", "The formation energy is relative to fcc Sr (ferromagnetic in r²SCAN, unlike the real metal; the moments lower that metal by about 8 meV per Sr atom) and fcc Pt."], "values": {"formation_energy_eV_per_atom": -0.443, "energy_above_hull_meV_per_atom": 26, "cohesive_energy_eV_per_atom": 3.01, "band_gap_eV": 0.0, "states_at_fermi_level_per_eV_per_atom": 0.65, "unenhanced_sommerfeld_coefficient_mJ_per_K2_per_mol_of_atoms": 1.54, "density_g_per_cm3": 4.07, "volume_Å3_per_atom": 44.48, "magnetic_order": "none", "list_of_orders": [{"order": "parallel spins", "energy_meV_per_magnetic_atom": -7.4}, {"order": "no moments", "energy_meV_per_magnetic_atom": 0}], "formation_energy_with_spin_orbit_eV_per_atom": -0.413, "band_gap_with_spin_orbit_eV": 0.0, "states_at_fermi_level_with_spin_orbit_per_eV_per_atom": 0.67, "dimensions_of_bonding": 3, "is_polar": false, "nearest_neighbours_Å": {"Sr–Pt": 3.03, "Sr–Sr": 4.28}, "neighbours": {"Sr1": "12 Sr at 4.28 Å [cuboctahedron]", "Sr2": "2 Pt at 3.03 Å (180° apart) and 12 Sr at 4.28 Å", "Pt": "6 Sr at 3.03 Å [octahedron]"}, "lowest_mixture_of_other_formulas": [{"formula": "Sr3Pt", "space_group": "P6_322", "share_of_atoms": 0.533, "formation_energy_eV_per_atom": -0.571, "structure_is_from": "OQMD"}, {"formula": "Sr6Pt", "space_group": "Pnma", "share_of_atoms": 0.467, "formation_energy_eV_per_atom": -0.349, "structure_is_from": "Alexandria"}], "energy_above_that_mixture_meV_per_atom": 25}, "structure": {"cell": {"a": 6.059}, "sites": [["Sr", "1a", 0, 0, 0], ["Sr", "3c", 0, 0.5, 0.5], ["Pt", "1b", 0.5, 0.5, 0.5]], "relaxed_in": "r²SCAN", "before_relaxation": {"source": "a calculated one from the Alexandria database", "space_group": "Pm-3m", "cell": {"a": 6.056}, "sites": [["Sr", "1a", 0, 0, 0], ["Sr", "3c", 0, 0.5, 0.5], ["Pt", "1b", 0.5, 0.5, 0.5]]}}, "notes_on_the_results": {"notes": ["The crystal lies 26 meV per atom above another structure of this formula, one from Alexandria in space group Cmce. That structure has a formation energy of −0.469 eV per atom and 46.0 Å³ per atom, and is listed with 10 atoms in its primitive cell. On its own mesh of k-points, that structure's gap is zero in r²SCAN.", "This is the lowest state found from four collinear starts. The list's distances and energies, per magnetic atom, are from rougher runs with fewer k-points, on the structure relaxed from parallel spins. With the two compared states relaxed and with the full k-points, the lowest of them loses its moments. The atoms that count as magnetic here are 1/4 of the Sr."]}, "run_times": {"relaxation_and_ground_state": ["The learned potential PET-MAD, first guess at the structure, which DFT may not use (5 atoms): 12 s on 4 vCPUs (AMD EPYC).", "Our DFT code, r²SCAN single point, 6 runs: from 6 s (5 atoms, 128 k-points, light settings) to 1.8 min (10 atoms, 64 k-points, spin-polarised, light settings) on 4 vCPUs, summing to 3.5 min.", "Our DFT code, r²SCAN relaxation, 2 runs (5 atoms): 14 s (500 k-points, 3 steps) and 16 s (256 k-points, 4 steps) on 4 vCPUs (Intel Xeon).", "Our DFT code, r²SCAN relaxation, 2 runs (5 atoms, 500 k-points, spin-polarised, 3 steps): 11 to 24 s each on 16 vCPUs (Intel Xeon).", "Our DFT code, r²SCAN single point with band energies (5 atoms, 256 k-points, bands at 72 k-points): 7 s on 4 vCPUs (AMD EPYC).", "Our DFT code, r²SCAN single point with density of states (5 atoms, 5×5×5 k-mesh, 10×10×10 k-mesh for the density of states): 9 s on 4 vCPUs (AMD EPYC).", "Our DFT code, r²SCAN+SOC single point with density of states (5 atoms, 5×5×5 k-mesh, 10×10×10 k-mesh for the density of states): 9 s on 16 vCPUs (Intel Xeon).", "Together these used 30 vCPU-minutes."]}}